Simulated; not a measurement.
{"formula": "In2AlSbSe6", "space_group": "C2/c", "property": "refractive index and optical absorption", "method": {"name": "r²SCAN+rVV10 by independent particles, moved to HSE06's gap, without excitons, local fields, phonons or spin–orbit coupling", "program": "dft", "known_error": "In our tests on 54 crystals with direct gaps over 1.2 eV, it missed the refractive index measured below the gap by 3% on average, while Abbe numbers were about a quarter too high, and absorption near the edge was often only half the measured."}, "notes": ["Local fields would lower the index and the absorption most for light polarised perpendicular to its layers. In our tests on four layered semiconductors, that index less the one within the layers was 0.2 to 0.6 too high, so a large birefringence may be half the real one, and a small one many times too small or of the wrong sign. If p, d or f levels of Sb form a band edge, spin–orbit coupling mixes them, which can brighten a weak or forbidden transition, though not one that parity forbids, and can shrink the spread between polarisations.", "The onsets share the error of HSE06's gap. In our tests on 150 semiconductors to which it gave 1 to 4 eV, HSE06 missed the measured gap by 0.3 eV on average, and was up to about 1 eV too narrow in ionic ones.", "The remaining notes are on the crystal's structure and ground state.", "The gap in r²SCAN+rVV10 is typically 20 to 30% too narrow, by our tests."], "caution": "Some of these results are doubtful; see the notes after them.", "values": {"refractive_index_at_long_wavelengths": 2.7, "electronic_permittivity": 7.3, "refractive_index_at_589_nm": 3.12, "refractive_index_at_589_nm_by_polarisation": {"perpendicular to the bc plane": 2.89, "along b": 3.1, "along c": 3.34}, "birefringence_at_long_wavelengths": 0.253, "birefringence_at_589_nm": 0.457, "abbe_number": null, "onset_of_direct_absorption_at_1_per_μm_eV": 2.21, "onset_above_band_gap_eV": 0.35, "onset_of_direct_absorption_at_10_per_μm_eV": 2.61, "direct_absorption_at_589_nm_per_μm": 0.058, "efficiency_of_an_ideal_solar_cell_0.5_μm_thick_by_direct_absorption_percent": 14.8}, "structure": {"cell": {"a": 13.635, "b": 13.638, "c": 7.007, "beta": 112.85}, "sites": [["In", "8f", 0.0867, 0.0935, 0.1236], ["Al", "4e", 0, 0.6721, 0.25], ["Sb", "4e", 0, 0.4201, 0.25], ["Se", "8f", 0.1235, 0.4399, 0.6858], ["Se", "8f", 0.1279, 0.0813, 0.5261], ["Se", "8f", 0.1307, 0.2669, 0.0631]], "relaxed_in": "r²SCAN+rVV10", "starting_structure": "a calculated one from the Alexandria database"}, "ground_state": {"method": "r²SCAN+rVV10", "program": "dft", "energy_above_hull_meV_per_atom": 85, "magnetic_order": "none"}, "notes_on_the_results": {"notes": ["Every transition is moved up by 0.41 eV, which makes the least direct gap 1.91 eV, as in HSE06. The band gap in HSE06 is 1.86 eV, and without phonons nothing is absorbed between the two.", "The transition across r²SCAN+rVV10's least direct gap, at Γ, is forbidden or nearly so: its Kane energy 2|p|²/m is under 0.01 eV. The first transition at that point whose mean Kane energy is 1 eV or more lies 0.73 eV higher.", "Direct absorption that is under 1 per μm, but can still matter in a thick piece, begins at the least direct gap of 1.91 eV.", "Some polarisation reaches 1 per μm at 2.15 eV, and at 2.40 eV all of them do, a spread of 0.25 eV. The first polarisation lies at 29° from a and the last along b, 90° apart.", "Up to 9 eV, the mean ε₂, smoothed by 0.1 eV, has a peak of 9.2 at 3.8 eV.", "Light of 589 nm lies above the direct gap, so the index there is the real part of a complex one, which we haven't tested and which can change fast with the wavelength. The mean index rises by 0.5518 from 656 to 486 nm, for an Abbe number of 3.8, which doesn't count, since the crystal absorbs at or near those wavelengths.", "Sunlight (AM1.5G) offers 18.0 mA/cm² above the band gap of 1.86 eV, of which a film 500 nm thick on a mirror, with no reflection at its front, absorbs 10.4 by direct transitions. With only the radiative loss of a perfect absorber with that gap, a film's efficiency would be 14.8%."]}, "run_times": {"this_property": ["HSE06 single point with band energies (20 atoms, 24 k-points, bands at 5 k-points): 38 s on 32 vCPUs (AMD EPYC).", "r²SCAN+rVV10 single point with independent-particle optics (20 atoms, 32 k-points, 16-point k-mesh for the optics, 245 bands, k·p interpolation between the k-points): 54 s on 16 vCPUs (Intel Xeon).", "r²SCAN+rVV10 single point with independent-particle optics (20 atoms, 32 k-points, 1 k-point for the optics, 32 empty bands): 23 s on 16 vCPUs (AMD EPYC).", "Together these used 41 vCPU-minutes."]}}